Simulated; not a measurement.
{"formula": "KLu(SeO4)2", "space_group": "R-3", "property": "refractive index and optical absorption", "method": {"name": "r²SCAN by independent particles, moved to HSE06's gap, without excitons, local fields, phonons or spin–orbit coupling", "program": "dft", "known_error": "In our tests on 54 crystals with direct gaps over 1.2 eV, it missed the refractive index measured below the gap by 3% on average, while Abbe numbers were about a quarter too high, and absorption near the edge was often only half the measured."}, "notes": ["r²SCAN puts lutetium's filled 4f level too high, so it may form the valence top here or mix into it, where a real crystal's doesn't.", "The remaining notes are on the crystal's structure and ground state.", "The gap in r²SCAN is typically 20 to 30% too narrow, by our tests."], "caution": "The crystal's structure or ground state is in some doubt; see the notes after the results.", "structure": {"cell": {"a": 5.22, "c": 23.425}, "sites": [["K", "3a", 0, 0, 0], ["Lu", "3b", 0, 0, 0.5], ["Se", "6c", 0, 0, 0.2471], ["O", "6c", 0, 0, 0.316], ["O", "18f", 0.0283, 0.3784, 0.8891]], "relaxed_in": "r²SCAN", "starting_structure": "a calculated one, made by putting other elements into a structure from the Materials Project or the Crystallography Open Database and relaxing it with the learned potential PET-OMat"}, "values": {"refractive_index_at_long_wavelengths": 1.69, "electronic_permittivity": 2.84, "refractive_index_at_589_nm": 1.7, "refractive_index_at_589_nm_by_polarisation": {"across c": 1.7, "along c": 1.72}, "birefringence_at_long_wavelengths": 0.017, "birefringence_at_589_nm": 0.018, "abbe_number": 55, "onset_of_direct_absorption_at_1_per_μm_eV": 6.62, "onset_above_band_gap_eV": 0.62, "onset_of_direct_absorption_at_10_per_μm_eV": 6.81, "direct_absorption_at_589_nm_per_μm": 0, "efficiency_of_an_ideal_solar_cell_0.5_μm_thick_by_direct_absorption_percent": 0.0}, "ground_state": {"method": "r²SCAN", "program": "dft", "energy_above_hull_meV_per_atom": 5, "magnetic_order": "none"}, "notes_on_the_results": {"notes": ["Every transition is moved up by 1.31 eV, which makes the least direct gap 6.00 eV, as in HSE06. That is also its band gap.", "The transition across r²SCAN's least direct gap, at Γ, is forbidden or nearly so: its Kane energy 2|p|²/m is under 0.01 eV. The first transition at that point whose mean Kane energy is 1 eV or more lies 0.67 eV higher.", "Direct absorption that is under 1 per μm, but can still matter in a thick piece, begins at the least direct gap of 6.00 eV.", "Up to 13 eV, the mean ε₂, smoothed by 0.1 eV, has peaks of 3.1 at 9.2 eV, 4.8 at 10.1 eV and 3.4 at 12.0 eV.", "The onsets share the error of HSE06's gap. In our tests on crystals other than halides to which it gave 4 to 6 eV, HSE06 missed 14 measured band gaps by 0.4 eV on average, nearly always too narrow, and 28 edges of absorption by as much, either way.", "The remaining notes are on the crystal's structure and ground state.", "The crystal lies 5 meV per atom above another structure of this formula, one built by analogy with a form of KCeS₂O₈, in space group P-1."]}, "run_times": {"this_property": ["HSE06 single point with band energies (12 atoms, 32 k-points, bands at 1 k-point): 10 s on 16 vCPUs (AMD EPYC).", "r²SCAN single point with independent-particle optics (12 atoms, 81 k-points, 101 bands, k·p interpolation between the k-points): 29 s on 4 vCPUs (AMD EPYC).", "r²SCAN single point with independent-particle optics (12 atoms, 81 k-points, 1 k-point for the optics, 30 empty bands): 14 s on 4 vCPUs (Intel Xeon).", "Together these used 5.5 vCPU-minutes."]}}